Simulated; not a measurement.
{"material": "amorphous Si₄O₅N₂", "defect": "Ir in place of Si", "method": "These results are calculated by density functional theory, in the hybrid HSE06 unless a key names another functional. The film is modelled by 6 periodic cells, with no surface, which were chosen from 32 for a low energy, a wide gap and few dangling bonds. First learned NEP potentials quenched them from the melt at about 4 K/ps and a chosen density, with springs against gas molecules, and the learned PET-MAD-S 1.6 annealed those. r²SCAN then aged each by keeping whichever of over 100 local disturbances lowered it, and r²SCAN+rVV10 relaxed it to zero stress. Plain r²SCAN then relaxed its atoms once more. Each site is a random Si atom of a cell. The film only relaxes about the defect, and isn't melted or annealed with it, so an impurity that was there during growth may be bonded otherwise. Our plane-wave PAW DFT code relaxed each charge at fixed volume and spin, first in r²SCAN (500 eV) from distorted starts and from the neighbouring charges' structures, and then in HSE06 (450 eV) from the best of those, at the k-point (¼, ¼, ¼), with Γ too for the band edges. Spin–orbit coupling and zero-point motion are left out. Charged cells have Kumagai and Oba's correction, and vertical levels that of Gake et al., both in our own code, with the film's dielectric constants from perturbation theory in r²SCAN, at Γ in one to three of its cells.", "known_error": "In our tests, mostly on vacancies, H and main-group guests in oxides and nitrides, a site's thermodynamic level in HSE06 moved by 0.05 eV in VASP at the same structures (root mean square), by 0.2 in a cell four times as large, and by 0.2 with 60% more starts, which moved a mean of six sites by 0.1. Most hardly moved, and a few by 1 eV or more. Those starts moved HSE06's vertical levels by 0.4 eV, and formation energies in both HSE06 and r²SCAN by 0.2, apart from two sites in Si₃N₄. Where we compared them, HSE06's gaps of such cells lay from about 1.5 eV under measured ones (SiO₂ and AlN) to about 1 over (Nb₂O₅), so whether a level near an edge is in a real film's gap isn't settled.", "check_against_measurements": "We found no measured level of an identified defect in an amorphous nitride. In HSE06, eleven vertical levels in amorphous oxides were 0.9 eV from measured absorption, photoemission and detrapping energies (root mean square), which misses our bar of 0.6, though an absorption also has the attraction that these leave out. The error in a change was 1.2 eV, against 2.1 for predicting none. HSE06's thermodynamic levels in two silicate glasses failed against redox potentials in melts: under 80% of pairs were in order, and changes were worse than predicting none. A melt compensates each charge and these cells don't, and the errors follow the defect's charge, by about 1 eV for each unit.", "warnings": ["Some of these results are doubtful; see the notes after them."], "definitions": "A level is the Fermi level at which two relaxed charges are equal in energy, whatever barrier lies between them. A vertical level keeps the atoms of its first charge, and has no attraction between electron and hole. Each method's edges are its own highest filled and lowest empty levels of the same cell with nothing added. They can be tail states, and they and the film's own traps can lie on the miscoordinated atoms that a fast quench leaves. U is the level at which a charge gains an electron less that at which it loses one. It is given only at sites where every carrier is on or beside the defect, and the spin on the Ir changes in both steps with no bond between anions made or broken, so its mean needn't be the difference of the mean levels. A carrier counts as spread if under about half of it lies in a sphere of 15 atoms' volume. So small a cell can't hold a shallow, hydrogen-like state. A state with no unpaired electron is spin-restricted. Each method has its own state of each charge, which is the lowest that it found, except that one with a spread carrier has to be 0.7 eV lower to count, and one with a carrier trapped elsewhere 0.5 eV. Charges that weren't tried can be lower, as the film itself can trap further carriers. A bond is any contact within 0.45 Å of the covalent radii's sum that no third atom bridges at over 80°. Formation energies have the Fermi level at the method's own valence edge, and exchange atoms with fcc Ir and Si. They leave out what the glass itself gained, where undoing the defect shows a gain. If the Ir held all the change, its formal valence would be the charge plus 4. An atom's spin or share is that in its Voronoi cell.", "charges_tried": ["+1", "0", "−1", "−2"], "charges_left_out_as_too_large_for_the_cell": ["−3"], "site": "3 of 6", "place_angstrom": [3.11, 10.95, 7.59], "bonds_of_the_Si_that_was_there_in_r2scan": "O at 1.60, O at 1.60, O at 1.63, N at 1.73 Å", "the_host_cells_atoms_by_number_of_bonds_in_r2scan": {"N": {"2": 1, "3": 19}, "O": {"2": 49, "3": 1}, "Si": {"4": 40}}, "structure_before_relaxing_made_from_the_r2scan_host": {"lattice_angstrom": [[11.6, 0.267, -0.137], [0.267, 11.379, 0.111], [-0.137, 0.111, 11.269]], "positions_angstrom": {"N1": [10.66, 8.31, 9.76], "N2": [6.32, 10.65, 8.86], "N3": [9.03, 11.58, 1.66], "N4": [0.38, 2.73, 5.43], "N5": [5.75, 4.04, 0.46], "N6": [9.39, 2.13, 3.01], "N7": [0.46, 5.58, 5.05], "N8": [8.71, 9.1, 3.46], "N9": [8.63, 5.84, 7.69], "N10": [0.14, 0.65, 1.58], "N11": [6.67, 2.21, 2.33], "N12": [10.75, 4.31, 6.97], "N13": [6.75, 9.85, 6.01], "N14": [4.08, 11.04, 10.7], "N15": [3.14, 1.03, 8.37], "N16": [11.04, 7.17, 7.24], "N17": [11.23, 8.55, 4.75], "N18": [7.51, 11.49, 4.0], "N19": [1.23, 5.93, 2.29], "N20": [3.11, 2.29, 5.88], "O21": [8.53, 3.52, 9.01], "O22": [10.58, 6.41, 0.52], "O23": [11.06, 1.41, 7.45], "O24": [10.73, 4.4, 2.2], "O25": [3.9, 9.74, 8.29], "O26": [10.17, 6.84, 2.97], "O27": [8.75, 8.47, 7.62], "O28": [2.94, 11.08, 1.73], "O29": [3.9, 3.63, 8.17], "O30": [2.16, 3.85, 3.79], "O31": [10.66, 10.77, 3.22], "O32": [3.96, 5.94, 7.03], "O33": [4.07, 2.56, 1.99], "O34": [8.33, 3.08, 0.31], "O35": [1.47, 10.13, 3.6], "O36": [3.3, 7.2, 0.8], "O37": [1.34, 1.04, 10.48], "O38": [1.55, 10.59, 7.69], "O39": [4.62, 1.1, 4.02], "O40": [4.81, 9.13, 1.45], "O41": [5.85, 6.69, 0.59], "O42": [3.05, 4.59, 0.67], "O43": [1.83, 1.27, 3.64], "O44": [1.87, 7.54, 6.35], "O45": [5.56, 0.97, 6.52], "O46": [10.76, 10.06, 7.71], "O47": [6.25, 8.66, 4.02], "O48": [3.63, 11.07, 6.06], "O49": [3.56, 2.44, 10.71], "O50": [9.65, 4.41, 4.5], "O51": [1.16, 6.38, 10.83], "O52": [8.02, 4.45, 2.36], "O53": [11.61, 11.2, 5.51], "O54": [8.81, 10.16, 10.03], "O55": [7.75, 1.23, 9.98], "O56": [11.31, 10.87, 10.62], "O57": [6.25, 4.62, 7.84], "O58": [5.22, 0.18, 1.65], "O59": [1.4, 2.96, 7.97], "O60": [4.95, 8.57, 10.26], "O61": [7.26, 5.57, 10.06], "O62": [10.77, 5.58, 9.39], "O63": [6.6, 7.23, 6.44], "O64": [3.04, 6.22, 4.48], "O65": [4.67, 5.67, 9.63], "O66": [4.3, 8.2, 5.75], "O67": [10.1, 9.19, 1.02], "O68": [8.22, 11.56, 7.68], "O69": [10.29, 2.01, 10.48], "O70": [8.93, 7.15, 5.3], "Si71": [2.94, 1.07, 10.08], "Si72": [4.12, 3.39, 0.61], "Si73": [5.16, 1.51, 2.57], "Si74": [10.22, 0.91, 2.2], "Si75": [3.32, 6.95, 5.93], "Si76": [11.1, 5.98, 1.97], "Si77": [7.33, 9.91, 4.32], "Si78": [1.48, 0.11, 2.59], "Si79": [4.7, 5.01, 8.13], "Si80": [7.89, 1.13, 2.8], "Si81": [7.65, 4.85, 8.64], "Si82": [8.73, 2.47, 10.25], "Si83": [4.25, 1.02, 5.56], "Si84": [11.66, 11.25, 7.12], "Si85": [5.82, 5.58, 10.8], "Si86": [10.34, 5.67, 7.84], "Si87": [4.74, 7.85, 0.46], "Si88": [5.88, 8.44, 5.6], "Si89": [10.32, 8.54, 8.07], "Si90": [9.41, 10.02, 2.23], "Si91": [8.19, 7.19, 6.76], "Si92": [10.2, 9.68, 10.7], "Si93": [9.71, 7.88, 4.1], "Si94": [9.41, 3.85, 3.0], "Si95": [1.88, 2.52, 4.67], "Si96": [2.24, 5.98, 0.85], "Si97": [0.07, 2.6, 7.14], "Si98": [2.92, 2.53, 7.57], "Si99": [11.06, 4.46, 5.28], "Si100": [11.49, 0.99, 10.96], "Si101": [11.18, 6.78, 10.39], "Si102": [7.14, 3.5, 1.34], "Si103": [1.76, 5.41, 3.88], "Si104": [6.72, 11.09, 7.17], "Si105": [0.36, 7.08, 5.94], "Si106": [4.88, 10.02, 9.55], "Si107": [7.88, 11.23, 9.26], "Si108": [11.73, 10.12, 4.33], "Si109": [4.36, 10.63, 1.11], "Ir110": [3.11, 10.95, 7.59]}}, "gap_in_hse06_ev": 5.06, "gap_in_r2scan_ev": 4.09, "levels": [{"charges": "+1/0", "above_valence_edge_in_hse06_ev": 0.75, "below_conduction_edge_in_hse06_ev": 4.31, "above_valence_edge_in_r2scan_ev": 0.27}, {"charges": "0/−1", "above_valence_edge_in_hse06_ev": 2.38, "below_conduction_edge_in_hse06_ev": 2.68, "above_valence_edge_in_r2scan_ev": 1.78}, {"charges": "−1/−2", "above_valence_edge_in_hse06_ev": 4.34, "below_conduction_edge_in_hse06_ev": 0.72, "above_valence_edge_in_r2scan_ev": 3.61}], "vertical_levels": [{"from_charge": "+1", "to_charge": "0", "above_valence_edge_in_hse06_ev": 1.68, "below_conduction_edge_in_hse06_ev": 3.38}, {"from_charge": "0", "to_charge": "+1", "above_valence_edge_in_hse06_ev": -0.15, "below_conduction_edge_in_hse06_ev": 5.21, "notes_on_hse06": ["Here it lies within the valence band."]}, {"from_charge": "0", "to_charge": "−1", "above_valence_edge_in_hse06_ev": 3.52, "below_conduction_edge_in_hse06_ev": 1.54}, {"from_charge": "−1", "to_charge": "0", "above_valence_edge_in_hse06_ev": 0.93, "below_conduction_edge_in_hse06_ev": 4.13}, {"from_charge": "−1", "to_charge": "−2", "above_valence_edge_in_hse06_ev": 5.53, "below_conduction_edge_in_hse06_ev": -0.46, "notes_on_hse06": ["Here it lies within the conduction band."]}, {"from_charge": "−2", "to_charge": "−1", "above_valence_edge_in_hse06_ev": 3.09, "below_conduction_edge_in_hse06_ev": 1.98}], "u_by_charge_in_hse06_ev": {"0": 1.62, "−1": 1.97}, "states_in_hse06": [{"charge": "+1", "unpaired_electrons": 2, "carriers": "on or beside the defect", "lowest_of_the_charges_tried_at_fermi_levels": "below 0.75 eV", "formation_energy_in_r2scan_ev": 8.47, "correction_included_in_hse06_ev": 0.41, "bonds_of_the_added_Ir": "O at 1.89, N at 1.92, O at 1.92, O at 1.94, N at 2.00 Å", "atoms_with_most_spin": [{"atom": "Ir110", "spin": 1.09}, {"atom": "N20", "spin": 0.24, "from_the_added_atom_angstrom": 2.0, "bonds": "Si at 1.72, Si at 1.73, Ir at 2.00 Å"}, {"atom": "N15", "spin": 0.18, "from_the_added_atom_angstrom": 1.9, "bonds": "Si at 1.71, Si at 1.74, Ir at 1.92 Å"}, {"atom": "O38", "spin": 0.17, "from_the_added_atom_angstrom": 1.9, "bonds": "Si at 1.61, Ir at 1.89 Å"}], "other_minima": [{"uncorrected_energy_over_this_in_hse06_ev": 0.2, "unpaired_electrons": 0}, {"uncorrected_energy_over_this_in_hse06_ev": 0.81, "unpaired_electrons": 4}], "unpaired_electrons_tried_in_either_method": [0, 2, 4], "starts": {"HSE06": 3, "r²SCAN": 21}, "largest_force_ev_per_angstrom": 0.009, "relaxed_positions_of_atoms_that_moved_over_0.15_angstrom": {"N3": [8.96, 11.48, 1.76], "N4": [0.24, 2.68, 5.37], "N6": [9.22, 2.1, 3.02], "N11": [6.61, 2.12, 2.02], "N13": [6.98, 9.81, 6.04], "N14": [4.17, 11.18, 10.7], "N15": [3.33, 1.25, 8.39], "N18": [7.19, 11.48, 3.99], "N20": [2.67, 1.82, 6.02], "O25": [4.09, 9.96, 8.03], "O28": [2.71, 10.9, 1.51], "O29": [3.78, 3.81, 7.8], "O30": [2.21, 3.77, 3.99], "O32": [4.06, 6.13, 6.97], "O33": [3.98, 2.8, 1.95], "O36": [3.26, 7.33, 0.89], "O38": [1.73, 10.91, 7.77], "O39": [5.01, 1.91, 4.17], "O40": [4.89, 9.23, 1.36], "O41": [5.8, 6.81, 0.43], "O42": [3.08, 4.75, 0.55], "O43": [1.82, 1.22, 3.5], "O45": [6.36, 1.0, 6.44], "O46": [11.04, 9.99, 7.74], "O48": [4.65, 11.13, 5.6], "O53": [11.79, 11.15, 5.55], "O54": [8.77, 10.09, 10.36], "O58": [4.75, 0.28, 2.03], "O60": [4.71, 8.67, 10.15], "O67": [10.33, 9.2, 1.12], "O68": [8.56, 11.3, 7.94], "Si72": [4.11, 3.54, 0.52], "Si73": [5.03, 1.78, 2.55], "Si78": [1.4, 0.03, 2.5], "Si80": [7.75, 1.1, 2.71], "Si83": [5.65, 0.69, 5.02], "Si87": [4.67, 7.96, 0.38], "Si95": [1.75, 2.35, 4.66], "Si98": [2.79, 2.63, 7.53], "Si104": [7.09, 10.98, 7.29], "Si106": [4.87, 10.14, 9.44], "Si107": [7.98, 11.16, 9.47], "Ir110": [3.38, 11.45, 7.0]}}, {"charge": "0", "unpaired_electrons": 1, "carriers": "on or beside the defect", "lowest_of_the_charges_tried_at_fermi_levels": "above 0.75 eV and below 2.38 eV", "formation_energy_in_r2scan_ev": 8.74, "bonds_of_the_added_Ir": "O at 1.96, O at 1.97, O at 1.98, N at 2.00, N at 2.01 Å", "atoms_with_most_spin": [{"atom": "Ir110", "spin": 0.63}, {"atom": "N20", "spin": 0.17, "from_the_added_atom_angstrom": 2.0, "bonds": "Si at 1.70, Si at 1.71, Ir at 2.01 Å"}], "unpaired_electrons_tried_in_either_method": [1, 3, 5], "starts": {"HSE06": 1, "r²SCAN": 19}, "largest_force_ev_per_angstrom": 0.027, "relaxed_positions_of_atoms_that_moved_over_0.15_angstrom": {"N3": [8.99, 11.48, 1.78], "N4": [0.24, 2.67, 5.35], "N6": [9.23, 2.11, 3.03], "N11": [6.62, 2.11, 2.0], "N13": [7.01, 9.8, 6.05], "N15": [3.39, 1.23, 8.38], "N18": [7.2, 11.48, 3.98], "N20": [2.69, 1.8, 5.98], "O25": [4.12, 9.89, 7.95], "O28": [2.71, 10.89, 1.51], "O29": [3.75, 3.82, 7.74], "O30": [2.2, 3.76, 3.96], "O31": [10.66, 10.85, 3.39], "O32": [4.09, 6.14, 6.97], "O33": [3.99, 2.8, 1.94], "O38": [1.76, 11.01, 8.0], "O39": [5.03, 1.91, 4.14], "O40": [4.88, 9.22, 1.33], "O41": [5.78, 6.8, 0.4], "O42": [3.08, 4.74, 0.55], "O43": [1.81, 1.21, 3.48], "O45": [6.34, 0.99, 6.42], "O46": [11.06, 9.98, 7.75], "O48": [4.66, 11.07, 5.48], "O53": [11.96, 11.09, 5.62], "O54": [8.77, 10.09, 10.37], "O58": [4.76, 0.28, 1.98], "O60": [4.7, 8.66, 10.11], "O67": [10.35, 9.22, 1.14], "O68": [8.54, 11.31, 7.95], "Si72": [4.11, 3.51, 0.5], "Si73": [5.04, 1.76, 2.53], "Si78": [1.41, 0.02, 2.49], "Si79": [4.7, 5.07, 7.98], "Si80": [7.76, 1.1, 2.71], "Si83": [5.62, 0.67, 5.0], "Si84": [11.9, 11.27, 7.24], "Si87": [4.66, 7.96, 0.34], "Si90": [9.55, 9.99, 2.3], "Si95": [1.77, 2.33, 4.66], "Si104": [7.07, 10.99, 7.29], "Si106": [4.83, 10.13, 9.39], "Si107": [7.96, 11.16, 9.48], "Ir110": [3.36, 11.39, 6.93]}}, {"charge": "−1", "unpaired_electrons": 0, "carriers": "on or beside the defect", "lowest_of_the_charges_tried_at_fermi_levels": "above 2.38 eV and below 4.34 eV", "formation_energy_in_r2scan_ev": 10.52, "correction_included_in_hse06_ev": 0.21, "bonds_of_the_added_Ir": "O at 1.97, O at 2.00, N at 2.00, O at 2.02, N at 2.33 Å", "other_minima": [{"uncorrected_energy_over_this_in_hse06_ev": 0.8, "unpaired_electrons": 2}], "unpaired_electrons_tried_in_either_method": [0, 2, 4], "starts": {"HSE06": 2, "r²SCAN": 28}, "largest_force_ev_per_angstrom": 0.041, "relaxed_positions_of_atoms_that_moved_over_0.15_angstrom": {"N11": [6.67, 2.13, 2.05], "N15": [3.32, 1.11, 8.45], "N20": [2.97, 1.9, 5.94], "O23": [10.87, 1.42, 7.35], "O25": [3.8, 9.72, 8.18], "O28": [2.77, 10.87, 1.63], "O29": [3.78, 3.73, 7.92], "O30": [2.23, 3.79, 3.93], "O31": [10.64, 10.84, 3.37], "O38": [1.5, 10.93, 8.28], "O39": [4.89, 1.85, 4.14], "O45": [5.76, 1.09, 6.53], "O48": [4.29, 10.93, 5.51], "O53": [11.91, 11.07, 5.7], "O58": [4.89, 0.18, 1.98], "O60": [4.8, 8.6, 10.18], "Si83": [4.52, 1.07, 5.48], "Si84": [11.76, 11.27, 7.32], "Si106": [4.73, 10.07, 9.43], "Ir110": [3.11, 11.21, 7.1]}}, {"charge": "−2", "unpaired_electrons": 1, "carriers": "on or beside the defect", "lowest_of_the_charges_tried_at_fermi_levels": "above 4.34 eV", "formation_energy_in_r2scan_ev": 14.13, "correction_included_in_hse06_ev": 1.13, "bonds_of_the_added_Ir": "O at 1.99, O at 2.06, O at 2.10, N at 2.25, N at 2.33 Å", "atoms_with_most_spin": [{"atom": "Ir110", "spin": 0.73}, {"atom": "N15", "spin": 0.12, "from_the_added_atom_angstrom": 2.3, "bonds": "Si at 1.63, Si at 1.64, Ir at 2.25 Å"}], "other_minima": [{"uncorrected_energy_over_this_in_hse06_ev": -0.16, "unpaired_electrons": 3, "carriers": "some trapped elsewhere in the film"}, {"uncorrected_energy_over_this_in_hse06_ev": 0.13, "unpaired_electrons": 1}], "unpaired_electrons_tried_in_either_method": [1, 3], "starts": {"HSE06": 3, "r²SCAN": 23}, "largest_force_ev_per_angstrom": 0.025, "relaxed_positions_of_atoms_that_moved_over_0.15_angstrom": {"N11": [6.69, 2.14, 2.05], "N15": [3.43, 1.18, 8.52], "N20": [2.98, 1.9, 5.91], "O23": [10.86, 1.41, 7.37], "O25": [3.85, 9.68, 8.11], "O28": [2.77, 10.83, 1.63], "O29": [3.73, 3.77, 7.82], "O32": [4.05, 6.1, 7.0], "O33": [4.12, 2.8, 2.05], "O38": [1.5, 10.89, 8.24], "O39": [4.97, 1.88, 4.2], "O41": [5.8, 6.76, 0.45], "O42": [3.12, 4.73, 0.65], "O45": [5.77, 1.07, 6.52], "O48": [4.33, 10.9, 5.3], "O53": [11.78, 11.1, 5.67], "O58": [4.85, 0.26, 1.98], "O59": [1.35, 2.8, 7.94], "O60": [4.77, 8.63, 10.17], "Si73": [5.16, 1.7, 2.63], "Si83": [4.51, 1.02, 5.48], "Si84": [11.76, 11.26, 7.31], "Si106": [4.7, 10.1, 9.4], "Ir110": [3.14, 11.15, 6.97]}}], "notes_on_the_results": {"warnings": ["HSE06 often shares a hole between two O in silica, as at five of our six sites of Al there, where spin resonance finds it on one."]}}